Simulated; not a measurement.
{"formula": "La2CoGeO6", "space_group": "R-3", "property": "orbital make-up of the electronic states", "method": {"name": "r²SCAN+U (U = 2.3 eV on Co), with Löwdin's projections of the states", "program": "our DFT code", "known_error": "In our tests on eleven compounds of Cr to Ni, VASP's U, which acts on other orbitals than our DFT code's, gave the d states 1 to 9 points more of the valence edge, in one made the lowest empty state another band's, and moved the d states' centre up by up to 0.4 eV and the anion's p down by up to 0.6 in the five where those were compared, while another choice of orbitals often changes a share by 10 to 60% of itself."}, "notes": ["Our DFT code projects the states on free atoms' orbitals, made orthogonal by Löwdin's method, and our own script averages over energy, so counts and shares are approximate.", "A shell's centre is the mean energy of the middle 80% of its filled states, over all its element's atoms, and its marks are the means around their 10% and 90% points. Its count includes its share of the bonds, so a formally empty shell has one too.", "What a shell has below the lowest energy that is counted, as in the 2s bands of N, O and F, is left out, so its count can be short.", "Energies are from the valence-band top, and states are counted down to −12 eV, or −17 for Ge 4s. A shell may have gaps between its marks, so its centre is a mean and needn't be a level. Weight in a distant band can pull a mark far out, and the centre too.", "The U lowers the filled states of the shell that it acts on and raises the empty ones, so these figures depend on its size.", "The shares of the highest filled and the lowest empty state are means over any states that are degenerate with them. Those within 0.3 eV can differ, since a flatter band nearby can outweigh that state.", "The rest of the states lies in shells that aren't named, such as most elements' outer s, or in no orbital, as between the atoms. Most metals' empty p shells aren't projected on, so their neighbours' counts and shares take in part of that weight.", "The d shell of La is wide enough to take in part of the neighbours' states, so its weight in the filled states can be too high.", "The f shell of La is empty in the free atom, so its count is mixed in from other states, and its weight in the filled states depends much on the projection.", "r²SCAN puts the empty f levels of La too low, so their share of the lowest empty states can be too high.", "The remaining notes are on the crystal's structure and ground state.", "In our tests on oxides, the gap in r²SCAN with a U missed measured ones by 0.5 eV on average, and was about as often too wide as too narrow.", "r²SCAN+U can choose the wrong magnetic order, or give one to a crystal that really has none."], "caution": "The crystal's structure or ground state is in some doubt; see the notes after the results.", "values": {"filled_shells": {"La 5d": {"electrons_per_atom": 1.1, "centre_eV": -3.22, "lower_mark_eV": -5.4, "upper_mark_eV": -1.5}, "La 4f": {"electrons_per_atom": 0.2, "centre_eV": -2.37, "lower_mark_eV": -4.7, "upper_mark_eV": -1.1}, "Co 3d": {"electrons_per_atom": 7.2, "centre_eV": -2.53, "lower_mark_eV": -5.2, "upper_mark_eV": -0.2}, "Ge 4s": {"electrons_per_atom": 0.6, "centre_eV": -8.05, "lower_mark_eV": -9.6, "upper_mark_eV": -5.2}, "Ge 4p": {"electrons_per_atom": 0.9, "centre_eV": -5.16, "lower_mark_eV": -6.0, "upper_mark_eV": -2.7}, "O 2p": {"electrons_per_atom": 4.9, "centre_eV": -2.85, "lower_mark_eV": -5.7, "upper_mark_eV": -1.1}}, "shares_within_0.3_eV_of_the_valence_band_top_percent": {"Co 3d": 63, "O 2p": 33, "La 5d": 2, "La 4f": 1, "the rest": 1}, "shares_within_0.3_eV_of_the_conduction_band_bottom_percent": {"Co 3d": 84, "La 4f": 6, "O 2p": 5, "La 5d": 3, "the rest": 1}, "shares_of_the_highest_filled_state_percent": {"Co 3d": 57, "O 2p": 39, "La 5d": 2, "La 4f": 1, "the rest": 1}, "shares_of_the_lowest_empty_state_percent": {"Co 3d": 83, "La 4f": 6, "La 5d": 6, "O 2p": 3, "the rest": 1}}, "structure": {"cell": {"a": 5.563, "c": 13.357}, "sites": [["La", "6c", 0, 0, 0.2515], ["Co", "3a", 0, 0, 0], ["Ge", "3b", 0, 0, 0.5], ["O", "18f", 0.0189, 0.4431, 0.2474]], "relaxed_in": "r²SCAN+U (U = 2.3 eV on Co)", "starting_structure": "a calculated one from the Alexandria database"}, "ground_state": {"method": "r²SCAN+U", "program": "our DFT code", "energy_above_hull_meV_per_atom": 0, "magnetic_order": "antiferromagnetic"}, "notes_on_the_results": {"notes": ["The remaining notes are on the crystal's structure and ground state.", "The electrons with a U may settle in several states, and this is the lowest that a search found in this cell."]}, "run_times": {"this_property": ["Our DFT code, r²SCAN+U single point with density of states (20 atoms, 100 k-points, 700-point k-mesh for the density of states, spin-polarised): 2.9 min on 16 vCPUs (AMD EPYC)."]}}